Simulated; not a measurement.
{"formula": "Au3SiBi", "space_group": "Pmn2_1", "property": "electric field gradients and quadrupole couplings", "method": {"name": "r²SCAN", "program": "dft", "known_error": "These runs use's own PAW data, which differ from the ground state's."}, "notes": ["Spin–orbit coupling is left out, which can move the gradients at and beside Au and Bi. In our tests it moved some heavy elements' by next to nothing, and Bi's in Bi₂Se₃ by over half."], "caution": "Some of these results are doubtful; see the notes after them.", "structure": {"cell": {"a": 5.771, "b": 6.083, "c": 6.193}, "sites": [["Au", "2a", 0, 0.0821, 0], ["Au", "4b", 0.245, 0.5378, 0.4032], ["Si", "2a", 0, 0.7097, 0.1162], ["Bi", "2a", 0, 0.118, 0.5081]], "relaxed_in": "r²SCAN", "starting_structure": "a calculated one from the Alexandria database"}, "values": {"sites": {"Au1": {"Vzz_1e21_V_per_m2": -28.7, "asymmetry": 0.07, "isotope": "197Au", "quadrupole_coupling_size_MHz": 380, "highest_NQR_line_MHz": 190}, "Au2": {"Vzz_1e21_V_per_m2": 22.7, "asymmetry": 0.97, "isotope": "197Au", "quadrupole_coupling_size_MHz": 301, "highest_NQR_line_MHz": 172}, "Si": {"Vzz_1e21_V_per_m2": -1.5, "asymmetry": 0.79}, "Bi": {"Vzz_1e21_V_per_m2": -42.0, "asymmetry": 0.37, "Vzz_axis": "at 46° to its shortest bond (to Au)", "isotope": "209Bi", "quadrupole_coupling_size_MHz": 428, "highest_NQR_line_MHz": 70.6}}}, "ground_state": {"method": "r²SCAN", "program": "dft", "energy_above_hull_meV_per_atom": 55, "magnetic_order": "none"}, "notes_on_the_results": {"notes": ["The gradients are for atoms at rest. Vzz is the tensor's principal value of largest size. A coupling is the size of eQVzz/h, for the isotope's tabulated quadrupole moment Q (Stone, IAEA, INDC(NDS)-0833, 2021, and for Bi arXiv:2503.19488). A site's number counts its element's sites in the structure's order.", "By Löwdin's projections in the DFT code, Bi's p orbital along the axis of Vzz holds 1.18 electrons, and the two across it 0.94 each on average. These counts move charge from anions to cations, so they compare only between sites with like neighbours, and to about 0.03 electron. In our tests such counts followed large changes of a gradient, but not always those of about 10%.", "The gradient at Au1 and Au2 is less sure than the known error says. Those of linear gold(I) were 11 to 38% too small, and those of square-planar gold(III) up to 1.9 mm/s off, most of all where the measured one is near zero.", "At Au1, Au2 and Si, a coarser mesh of k-points may change the gradient by up to a quarter, or by 0.04 × 10²¹ V/m² where it is small.", "Where the asymmetry is near 1, Vzz's sign and axis say little."]}, "run_times": {"this_property": ["r²SCAN single point with electric field gradients (10 atoms, 1,800 k-points): 3.4 min on 4 vCPUs (Intel Xeon).", "r²SCAN single point with electric field gradients on a coarser k-mesh as a check (10 atoms, 896 k-points): 2.5 min on 4 vCPUs (Intel Xeon).", "r²SCAN single point (10 atoms, 420 k-points): 43 s on 4 vCPUs (AMD EPYC).", "Together these used 27 vCPU-minutes."]}}